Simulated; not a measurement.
{"formula": "La5Ru19P12", "space_group": "P-62m", "property": "surface energy and work function", "of": {"face": "(1 0 -1 0)", "terminations": ["half a plane of Ru, with P at 0.52 Å beneath it as cut", "half a plane of Ru, with LaRu3P2 at 1.35 Å beneath it as cut"]}, "method": {"name": "r²SCAN on a slab", "program": "dft", "known_error": "In our r²SCAN tests, work functions were 0.2 eV too low on average and up to 0.7 (37 faces of 16 crystals), and five elements' mean surface energies within 21% of measurement; compounds' are untested."}, "notes": ["The surface stress is rough: in our test on one face of a metal, it went from 0.8 to 1.9 N/m with the mesh and the thickness.", "The cut leaves half of one plane on each side, and a face that ends in a whole plane can have very different values.", "The cut breaks 15.7 Ru–P (2.27 to 2.83 Å), 14.8 La–Ru (3.07 to 3.40 Å), 10.8 Ru–Ru (2.71 to 2.90 Å), 7.9 La–P (3.10 Å) and 3.9 La–La (4.01 Å) bonds per nm², for the two new faces together.", "The slab's two sides differ, so its energy and stress are their means, and any pair of numbers is in the order of the terminations.", "The slab is bare and stoichiometric. A learned potential (PET-OMat) chose its cut and starting positions, from which r²SCAN relaxed it, with its middle held. A reconstruction may have been missed, and no other thickness was tried."], "values": {"mean_surface_energy_J_per_m2": 1.84, "work_function_eV": [3.79, 3.73], "mean_tensile_surface_stress_averaged_over_directions_N_per_m": 1.5, "outer_atoms_move_out_from_slab_middle_A": [{"Ru": -0.27}, {"Ru": -0.42}]}, "structure": {"cell": {"a": 12.625, "c": 4.026}, "sites": [["La", "2c", "1/3", "2/3", 0], ["La", "3g", 0.1832, 0, 0.5], ["Ru", "1a", 0, 0, 0], ["Ru", "3f", 0.5554, 0, 0], ["Ru", "3g", 0.7138, 0, 0.5], ["Ru", "6j", 0.1848, 0.8057, 0], ["Ru", "6k", 0.1237, 0.4919, 0.5], ["P", "3f", 0.3774, 0, 0], ["P", "3f", 0.81, 0, 0], ["P", "6k", 0.1708, 0.6965, 0.5]], "relaxed_in": "r²SCAN", "starting_structure": "a calculated one from the Materials Project", "slab": {"atoms": 72, "thickness_A": 10.9, "surface_cell": {"a": 8.05, "b": 12.63, "gamma": 90.0}}}, "ground_state": {"method": "r²SCAN", "program": "dft", "energy_above_hull_meV_per_atom": 4, "magnetic_order": "none"}, "notes_on_the_results": {"notes": ["Another cut of this face gives 1.79 J/m², as the mean of its two sides."]}, "run_times": {"this_property": ["The learned potential PET-OMat, first guess at the structure, which DFT may not use (36 atoms): 17 s on 4 vCPUs (Intel Xeon).", "The learned potential PET-OMat, screening and relaxations of candidate slabs, 4 runs: from 73 s (at most 112 atoms, 1 face) to 4.2 min (at most 112 atoms, 6 faces) on 16 vCPUs (AMD EPYC), summing to 9.6 min.", "r²SCAN relaxation in a fixed cell (36 atoms, 27 k-points, cell with vacuum, 7 steps): 49 s on 16 vCPUs (AMD EPYC).", "r²SCAN single point, 10 runs: from 76 s (36 atoms, 70 k-points, cell with vacuum) to 11 min (108 atoms, 28 k-points, cell with vacuum) on 16 vCPUs (Intel Xeon), summing to 45 min.", "r²SCAN relaxation in a fixed cell, 5 runs (cell with vacuum): from 3.0 min (72 atoms, 18 k-points, 7 steps) to 29 min (108 atoms, 18 k-points, 8 steps) on 16 vCPUs (Intel Xeon), summing to 65 min.", "Together these used 32 vCPU-hours.", "These runs were for 6 cuts of its faces together."]}}